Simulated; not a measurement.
{"material": "amorphous SiO₂/largely crystalline HfO₂ with an oxide layer of 50% Lu and 50% Tl", "family": "dipole layers between amorphous silica and largely crystalline hafnia", "design": {"dopant": "Tl", "codopant": "Lu", "share": 50}, "added_cations_1e14_per_cm2": {"Lu": 3.63, "Tl": 3.63}, "method": "Learned potentials made this structure. NEP89 quenched the two films, and PET-MAD relaxed them, and then, with every mass set to 25 u, melted the middle of the stack at 5000 K, held it at 3200 K for 4.5 ps, cooled it to 1400 K in 9 ps and then to 100 K, and relaxed it. r²SCAN at 500 eV (PAW, Γ point, dipole correction) then relaxed it for up to 12 steps, towards 0.12 eV/Å. Atoms tagged 0 stayed where the potentials put them, and those tagged 2 moved as one body. The undoped stacks' and crystalline oxides' values were calculated beforehand in the DFT code, with the same PAW files. A threshold shift is the vacuum step of a blank, which is the same stack with a layer of HfO₂, less this stack's.", "check_against_measurements": "This method missed its check: for six elements, differences between mean shifts were 0.32 V off, where 0.25 was allowed and predicting no change gives 0.44. That supports a large change's direction, and not its size. The other quantities are unchecked. No measured shift was compared for Lu. No measured shift was compared for Tl.", "limits": "There is no silicon channel, gate metal or fixed charge, and the layer was put at the interface by hand. The potentials have no explicit long-range electrostatics. PET-MAD's energies favour large dipoles more than r²SCAN's do, so it probably exaggerates differences between layers. The slab's free faces can set its gap. The melt's height is fixed by an assumed volume for each oxide, which the added thickness mostly repeats.", "note": "This is one small glass. Its step scatters from glass to glass by 0.6 to 1.2 V, depending on the layer, so only the mean of many is a prediction. A state's shares are as the DFT code divides it among the atoms, and another division would give other shares.", "zero_of_the_shifts": "The blank only adds HfO₂ to HfO₂, which should shift nothing, yet its vacuum step lies 0.26 ± 0.05 V from that of the stack with no layer, for an unknown cause. So the zero of these shifts is unsure by about that much, and those from the blank were mostly more negative than the measured ones.", "threshold_shift_of_all_cells_V": {"mean": -0.734, "standard_error": 0.084, "cells": 125, "mean_from_the_stack_with_no_layer": -0.454}, "r2SCAN": {"vacuum_step_hafnia_less_silica_eV": -0.839, "slab_gap_eV": 3.936, "highest_filled_state_shares": {"O": 0.67, "Si": 0.0, "Hf": 0.03, "Lu": 0.03, "Tl": 0.27}, "lowest_empty_state_shares": {"O": 0.37, "Si": 0.02, "Hf": 0.05, "Lu": 0.01, "Tl": 0.54}, "threshold_shift_V": -0.332, "largest_force_left_eV_per_angstrom": 0.082, "dopants": {"Lu": {"effective_coordination_number": 5.37, "oxygen_bond_angstrom": 2.213, "share_of_its_oxygens_on_Si": 0.29, "share_of_its_oxygens_on_Hf": 0.71}, "Tl": {"effective_coordination_number": 3.34, "oxygen_bond_angstrom": 2.638, "share_of_its_oxygens_on_Si": 0.36, "share_of_its_oxygens_on_Hf": 0.71}}, "Si_O_Si_bridges": 45, "oxygens_on_one_Si": 6, "O_O_bonds": 0}, "structure_from_the_learned_potentials": {"cell_angstrom": [10.5, 10.5, 29.0], "elements": "O O O O O Si Si O O O O O O O Si O O Si O O O Si Si Si Si O O Si O O O Si O Si O O O O O O O Si O O O Si O Si O O Si Si O O Si O Si O O Si Si O O O Si O Si O O Si O Si Hf Hf Hf Hf Hf O O O O Hf O O Hf O Hf Hf Hf O O O O Hf O Hf O O O O O O O O O O O O O O O Hf Hf O Hf O Hf O O O Hf O Hf O O O O Hf O Hf O Hf Hf Hf O O O O O O O O O Hf O Lu Lu O O Lu Tl O O O Lu Tl Tl O Tl O", "tags": "1110111100111110000111101000101100000110110110000100000100101100011000012121212121222121221112221112222122112112122122121111221111112122122122111111111111111111", "positions_angstrom": [[2.469, 8.501, 13.28], [2.293, 8.671, 10.707], [2.18, 4.688, 9.984], [6.349, 4.383, 5.701], [7.083, 8.927, 9.314], [2.508, 8.311, 14.934], [1.782, 4.039, 11.425], [4.915, 7.424, 11.611], [3.03, 7.819, 6.053], [0.044, 4.913, 8.432], [10.282, 0.293, 9.908], [8.098, 3.936, 11.887], [8.47, 9.854, 11.573], [5.862, 5.127, 11.422], [2.118, 9.509, 12.085], [4.617, 9.996, 6.222], [5.6, 1.878, 5.707], [1.66, 4.864, 8.488], [2.139, 3.711, 7.456], [2.642, 4.71, 12.555], [7.55, 7.345, 11.361], [6.55, 3.652, 11.432], [2.489, 9.318, 9.231], [7.954, 4.515, 5.965], [6.1, 6.663, 10.887], [3.749, 8.804, 8.402], [10.024, 2.492, 7.387], [2.183, 3.877, 5.835], [6.547, 2.977, 9.942], [4.959, 3.397, 7.781], [0.579, 10.04, 12.287], [9.446, 3.231, 11.368], [3.728, 3.622, 5.405], [8.817, 10.15, 6.102], [9.662, 0.844, 5.37], [1.021, 2.878, 5.239], [1.15, 9.013, 8.4], [5.955, 2.85, 12.687], [6.241, 6.528, 9.262], [2.187, 6.271, 7.893], [0.187, 4.171, 11.748], [2.985, 1.341, 10.675], [5.723, 0.973, 8.18], [9.549, 8.334, 9.787], [2.549, 0.43, 9.418], [6.803, 7.678, 8.252], [1.872, 5.429, 5.426], [10.202, 9.527, 8.884], [5.679, 7.827, 7.083], [3.143, 0.295, 11.947], [5.149, 3.364, 6.153], [10.038, 2.383, 5.759], [9.385, 9.998, 7.603], [8.171, 4.303, 7.581], [5.798, 0.552, 6.598], [4.284, 2.112, 10.141], [9.48, 3.697, 8.329], [8.848, 3.365, 5.219], [9.551, 1.732, 12.02], [4.233, 8.568, 6.888], [8.134, 8.609, 10.541], [9.285, 3.058, 9.776], [7.244, 10.468, 6.218], [8.555, 5.945, 5.449], [9.135, 7.288, 6.168], [1.927, 2.42, 11.198], [5.384, 2.364, 8.971], [8.223, 7.359, 7.527], [0.26, 7.228, 6.346], [1.817, 6.752, 6.381], [8.934, 8.699, 5.367], [9.864, 0.253, 11.472], [0.963, 1.332, 23.345], [6.138, 5.236, 19.891], [3.558, 3.083, 22.26], [7.693, 8.397, 18.647], [8.806, 6.583, 22.236], [1.219, 3.376, 19.211], [2.441, 4.831, 21.964], [4.791, 4.758, 18.626], [7.686, 4.834, 21.952], [8.372, 0.808, 16.253], [4.928, 3.087, 23.733], [7.37, 10.077, 23.77], [6.222, 1.331, 23.356], [4.455, 7.594, 17.539], [3.558, 6.584, 22.257], [6.697, 3.74, 14.59], [8.804, 10.082, 22.236], [2.115, 3.08, 23.781], [7.138, 1.776, 15.02], [7.549, 7.085, 17.071], [3.642, 6.517, 20.196], [6.223, 4.832, 23.353], [10.173, 3.082, 23.712], [0.967, 4.83, 23.346], [0.654, 0.162, 19.285], [5.956, 9.533, 19.247], [2.606, 5.171, 17.333], [4.968, 1.339, 21.774], [4.968, 8.333, 21.773], [7.372, 6.583, 23.767], [2.113, 6.583, 23.773], [3.547, 10.223, 20.124], [7.687, 8.332, 21.949], [10.215, 1.336, 21.755], [7.168, 1.556, 19.2], [9.156, 3.116, 20.228], [10.216, 8.336, 21.757], [10.021, 5.217, 17.5], [5.239, 5.13, 14.384], [6.224, 8.33, 23.351], [8.049, 5.236, 16.9], [7.371, 3.084, 23.769], [0.967, 8.334, 23.344], [1.996, 8.455, 18.558], [3.556, 10.086, 22.256], [4.927, 10.086, 23.728], [9.062, 6.746, 20.107], [2.112, 10.083, 23.777], [0.305, 8.61, 19.726], [1.093, 6.114, 19.51], [5.393, 0.894, 19.657], [6.26, 7.115, 19.582], [10.174, 6.584, 23.711], [4.927, 6.584, 23.733], [7.652, 9.834, 17.242], [4.268, 8.262, 19.305], [6.314, 4.259, 16.502], [2.788, 4.779, 19.335], [3.534, 2.992, 20.19], [9.907, 4.916, 19.558], [8.804, 3.083, 22.237], [2.286, 1.547, 19.159], [2.44, 1.335, 21.962], [10.215, 4.831, 21.759], [9.929, 10.428, 15.492], [2.442, 8.336, 21.963], [4.966, 4.837, 21.774], [8.849, 9.793, 20.04], [10.171, 10.088, 23.71], [7.686, 1.332, 21.958], [7.783, 4.749, 18.891], [9.125, 1.31, 19.436], [9.391, 1.865, 17.558], [1.012, 9.949, 16.901], [1.124, 6.701, 17.386], [1.049, 7.92, 15.59], [4.18, 1.411, 18.244], [4.581, 5.754, 16.547], [6.009, 0.403, 13.089], [9.914, 8.318, 18.017], [3.456, 7.006, 14.997], [1.831, 1.382, 17.227], [4.019, 6.152, 13.072], [3.942, 1.443, 15.858], [0.742, 3.281, 15.982], [2.816, 9.706, 15.657], [9.117, 8.173, 14.648], [8.373, 4.671, 14.97]]}, "structure_after_r2SCAN": {"cell_angstrom": [10.5, 10.5, 29.0], "elements": "O O O O O Si Si O O O O O O O Si O O Si O O O Si Si Si Si O O Si O O O Si O Si O O O O O O O Si O O O Si O Si O O Si Si O O Si O Si O O Si Si O O O Si O Si O O Si O Si Hf Hf Hf Hf Hf O O O O Hf O O Hf O Hf Hf Hf O O O O Hf O Hf O O O O O O O O O O O O O O O Hf Hf O Hf O Hf O O O Hf O Hf O O O O Hf O Hf O Hf Hf Hf O O O O O O O O O Hf O Lu Lu O O Lu Tl O O O Lu Tl Tl O Tl O", "tags": "1110111100111110000111101000101100000110110110000100000100101100011000012121212121222121221112221112222122112112122122121111221111112122122122111111111111111111", "positions_angstrom": [[2.5, 8.451, 13.253], [2.303, 8.65, 10.695], [2.183, 4.667, 9.98], [6.349, 4.383, 5.701], [7.083, 8.914, 9.322], [2.565, 8.197, 14.89], [1.792, 4.006, 11.42], [4.956, 7.388, 11.596], [3.03, 7.819, 6.053], [0.044, 4.913, 8.432], [10.28, 0.285, 9.908], [8.107, 3.897, 11.896], [8.49, 9.822, 11.577], [5.885, 5.082, 11.397], [2.14, 9.477, 12.08], [4.617, 9.996, 6.222], [5.6, 1.878, 5.707], [1.66, 4.864, 8.488], [2.139, 3.711, 7.456], [2.683, 4.637, 12.55], [7.588, 7.292, 11.328], [6.566, 3.599, 11.423], [2.488, 9.314, 9.232], [7.954, 4.515, 5.965], [6.132, 6.622, 10.867], [3.749, 8.804, 8.402], [10.024, 2.492, 7.387], [2.183, 3.877, 5.835], [6.568, 2.948, 9.921], [4.959, 3.397, 7.781], [0.607, 10.02, 12.277], [9.464, 3.212, 11.369], [3.728, 3.622, 5.405], [8.817, 10.15, 6.102], [9.662, 0.844, 5.37], [1.021, 2.878, 5.239], [1.15, 9.013, 8.4], [5.969, 2.766, 12.648], [6.255, 6.504, 9.239], [2.187, 6.271, 7.893], [0.2, 4.164, 11.742], [2.994, 1.321, 10.676], [5.723, 0.973, 8.18], [9.554, 8.321, 9.769], [2.555, 0.423, 9.412], [6.803, 7.678, 8.252], [1.872, 5.429, 5.426], [10.202, 9.527, 8.884], [5.679, 7.827, 7.083], [3.165, 0.266, 11.936], [5.149, 3.364, 6.153], [10.038, 2.383, 5.759], [9.385, 9.998, 7.603], [8.171, 4.303, 7.581], [5.798, 0.552, 6.598], [4.282, 2.112, 10.138], [9.48, 3.697, 8.329], [8.848, 3.365, 5.219], [9.575, 1.713, 12.013], [4.233, 8.568, 6.888], [8.15, 8.585, 10.541], [9.294, 3.057, 9.774], [7.244, 10.468, 6.218], [8.555, 5.945, 5.449], [9.135, 7.288, 6.168], [1.922, 2.39, 11.188], [5.382, 2.361, 8.973], [8.223, 7.359, 7.527], [0.26, 7.228, 6.346], [1.817, 6.752, 6.381], [8.934, 8.699, 5.367], [9.882, 0.226, 11.478], [1.099, 1.159, 23.29], [6.251, 5.092, 19.859], [3.694, 2.91, 22.205], [7.78, 8.242, 18.571], [8.942, 6.41, 22.182], [1.356, 3.203, 19.17], [2.577, 4.658, 21.91], [4.929, 4.616, 18.569], [7.822, 4.66, 21.897], [8.443, 0.645, 16.211], [5.065, 2.914, 23.678], [7.507, 9.904, 23.715], [6.359, 1.158, 23.301], [4.613, 7.452, 17.483], [3.695, 6.411, 22.202], [6.796, 3.595, 14.551], [8.94, 9.909, 22.181], [2.251, 2.907, 23.726], [7.257, 1.63, 14.942], [7.634, 6.87, 17.016], [3.78, 6.343, 20.138], [6.359, 4.659, 23.298], [10.309, 2.909, 23.657], [1.103, 4.657, 23.292], [0.78, -0.023, 19.228], [6.052, 9.365, 19.17], [2.732, 5.014, 17.268], [5.104, 1.166, 21.72], [5.104, 8.16, 21.718], [7.508, 6.41, 23.713], [2.25, 6.41, 23.719], [3.666, 10.074, 20.064], [7.823, 8.159, 21.894], [10.351, 1.163, 21.7], [7.321, 1.315, 19.122], [9.279, 2.926, 20.168], [10.352, 8.163, 21.702], [10.132, 5.019, 17.446], [5.368, 5.038, 14.359], [6.361, 8.157, 23.297], [8.153, 5.032, 16.878], [7.507, 2.911, 23.715], [1.103, 8.161, 23.29], [2.1, 8.255, 18.506], [3.692, 9.913, 22.201], [5.063, 9.913, 23.673], [9.233, 6.593, 20.042], [2.248, 9.91, 23.722], [0.39, 8.364, 19.666], [1.219, 5.929, 19.441], [5.52, 0.73, 19.589], [6.394, 6.959, 19.538], [10.31, 6.411, 23.656], [5.063, 6.411, 23.678], [7.722, 9.62, 17.12], [4.354, 8.104, 19.234], [6.419, 4.049, 16.464], [2.921, 4.612, 19.27], [3.69, 2.818, 20.13], [10.035, 4.721, 19.507], [8.94, 2.91, 22.182], [2.424, 1.36, 19.101], [2.576, 1.162, 21.907], [10.352, 4.658, 21.704], [9.986, 10.277, 15.444], [2.578, 8.163, 21.909], [5.102, 4.664, 21.719], [8.964, 9.588, 19.971], [10.307, 9.915, 23.655], [7.823, 1.159, 21.904], [7.896, 4.584, 18.872], [9.289, 1.112, 19.397], [9.536, 1.638, 17.512], [1.056, 9.806, 16.874], [1.224, 6.515, 17.301], [1.115, 7.778, 15.539], [4.323, 1.245, 18.165], [4.711, 5.608, 16.499], [5.977, 0.291, 13.091], [10.015, 8.138, 17.935], [3.534, 6.905, 14.952], [1.95, 1.224, 17.183], [4.12, 6.04, 13.046], [4.032, 1.269, 15.809], [0.852, 3.084, 15.953], [2.878, 9.571, 15.648], [9.067, 7.97, 14.748], [8.475, 4.496, 14.938]]}, "run_times": ["melt and quench of 2 cells with the learned potential PET-MAD, 64 runs (160 atoms): 1,968 to 5,215 s each on 4 vCPUs (AMD EPYC, Intel Xeon).", "r²SCAN relaxation, 125 runs (160 atoms): 128 to 1,288 s each on 16 vCPUs (AMD EPYC, Intel Xeon).", "HSE06 single point, 4 runs (160 atoms): 514 to 918 s each on 16 vCPUs (AMD EPYC, Intel Xeon)."]}